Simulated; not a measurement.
{"formula": "Zr2MnPd", "space_group": "P4/mmm", "property": "magnetic moments under pressure", "method": {"name": "r²SCAN, from cells of slightly less and more volume with the shape and atoms relaxed, at 0 K", "program": "dft", "known_error": "In our tests of r²SCAN on three strongly magnetic metals, the net moment's fall with pressure was within 12% of the measured one in two of them, but three times too small in YFe₂, and in 29 crystals whose d ln m/d ln V was 1 or more, another meta-GGA found no magnetic order in half, and typically differed by a factor of two in the rest."}, "notes": ["The remaining notes are on the crystal's structure and ground state.", "r²SCAN can give a metal moments that are too large, or that the real one lacks, and can choose the wrong order."], "structure": {"cell": {"a": 3.159, "c": 7.464}, "sites": [["Zr", "2g", 0, 0, 0.2512], ["Mn", "1c", 0.5, 0.5, 0], ["Pd", "1d", 0.5, 0.5, 0.5]], "relaxed_in": "r²SCAN", "starting_structure": "a calculated one from the Alexandria database"}, "values": {"log_moment_slope_with_log_volume": 1.11, "hydrostatic_bulk_modulus_GPa": 108}, "ground_state": {"method": "r²SCAN", "program": "dft", "energy_above_hull_meV_per_atom": 64, "magnetic_order": "ferrimagnetic"}, "notes_on_the_results": {"notes": ["With 2% less and more volume (steps of 0.02 in ln V), and the shape and atoms relaxed, in the same magnetic order, the pressure changes by +2.24 and −2.09 GPa, which is a bulk modulus of 108 GPa. Each 1% of volume changes a by 0.34% and c by 0.33%.", "The integral of the spin density's size, which is 1.36 μB per atom, changes by −2.27% when squeezed and by +2.16% when stretched, so d ln m/d ln V is 1.11. The net moment changes by −0.025 and +0.019 μB per formula unit."]}, "run_times": {"this_property": ["r²SCAN relaxation in a fixed cell, 5 runs (4 atoms, 2,700 k-points, spin-polarised): from 11 s (1 step) to 24 s (3 steps) on 16 vCPUs (AMD EPYC), summing to 80 s."]}}